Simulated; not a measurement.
{"material": "amorphous SiO₂/largely crystalline HfO₂ with an oxide layer of 75% Sn and 25% Mo", "family": "dipole layers between amorphous silica and largely crystalline hafnia", "design": {"dopant": "Sn", "codopant": "Mo", "share": 25}, "added_cations_1e14_per_cm2": {"Mo": 1.81, "Sn": 5.44}, "method": "Learned potentials made this structure. NEP89 quenched the two films, and PET-MAD relaxed them, and then, with every mass set to 25 u, melted the middle of the stack at 5000 K, held it at 3200 K for 4.5 ps, cooled it to 1400 K in 9 ps and then to 100 K, and relaxed it. r²SCAN at 500 eV (PAW, Γ point, dipole correction) then relaxed it for up to 12 steps, towards 0.12 eV/Å. Atoms tagged 0 stayed where the potentials put them, and those tagged 2 moved as one body. The undoped stacks' and crystalline oxides' values were calculated beforehand in the DFT code, with the same PAW files. A threshold shift is the vacuum step of a blank, which is the same stack with a layer of HfO₂, less this stack's.", "check_against_measurements": "This method missed its check: for six elements, differences between mean shifts were 0.32 V off, where 0.25 was allowed and predicting no change gives 0.44. That supports a large change's direction, and not its size. The other quantities are unchecked. No measured shift was compared for Mo. No measured shift was compared for Sn.", "limits": "There is no silicon channel, gate metal or fixed charge, and the layer was put at the interface by hand. The potentials have no explicit long-range electrostatics. PET-MAD's energies favour large dipoles more than r²SCAN's do, so it probably exaggerates differences between layers. The slab's free faces can set its gap. The melt's height is fixed by an assumed volume for each oxide, which the added thickness mostly repeats.", "note": "This is one small glass. Its step scatters from glass to glass by 0.6 to 1.2 V, depending on the layer, so only the mean of many is a prediction. A state's shares are as the DFT code divides it among the atoms, and another division would give other shares.", "zero_of_the_shifts": "The blank only adds HfO₂ to HfO₂, which should shift nothing, yet its vacuum step lies 0.26 ± 0.05 V from that of the stack with no layer, for an unknown cause. So the zero of these shifts is unsure by about that much, and those from the blank were mostly more negative than the measured ones. This layer's mean shift is negative from the blank and positive from the stack with no layer, so the calculation doesn't show which way it moves a threshold.", "threshold_shift_of_all_cells_V": {"mean": -0.128, "standard_error": 0.074, "cells": 120, "mean_from_the_stack_with_no_layer": 0.146}, "r2SCAN": {"vacuum_step_hafnia_less_silica_eV": -0.987, "slab_gap_eV": 1.884, "highest_filled_state_shares": {"O": 0.96, "Si": 0.0, "Hf": 0.02, "Sn": 0.01, "Mo": 0.0}, "lowest_empty_state_shares": {"O": 0.39, "Si": 0.02, "Hf": 0.0, "Sn": 0.04, "Mo": 0.55}, "threshold_shift_V": -0.636, "largest_force_left_eV_per_angstrom": 1.174, "dopants": {"Mo": {"effective_coordination_number": 4.36, "oxygen_bond_angstrom": 1.819, "share_of_its_oxygens_on_Si": 0.44, "share_of_its_oxygens_on_Hf": 0.33}, "Sn": {"effective_coordination_number": 5.1, "oxygen_bond_angstrom": 2.036, "share_of_its_oxygens_on_Si": 0.21, "share_of_its_oxygens_on_Hf": 0.71}}, "Si_O_Si_bridges": 43, "oxygens_on_one_Si": 10, "O_O_bonds": 0}, "structure_from_the_learned_potentials": {"cell_angstrom": [10.5, 10.5, 30.0], "elements": "O Si O Si O O O Si Si Si Si O O O O O O O Si O O O O O O O O Si Si O O O Si Si Si Si O O O O O Si O Si Si O O Si O O O Si Si Si O O Si O O O O O O O O O O Si Si O O Si O O O O Hf O Hf O Hf O O O O O O O Hf O O O O Hf O Hf Hf Hf Hf Hf O O O O O O O O Hf Hf O O O O O O O O Hf Hf O O Hf O Hf O O Hf O Hf O Hf O O Hf O Hf O Hf Hf O Hf O O O Sn O Sn O O O Mo O Sn O O O O O O Sn Sn Sn O O O Mo O O O", "tags": "11100011011101111000110011011101001011001111000111100000000100000100000112211211111112122112122122112222121111211122211212222222211211212212112211111111111111111111111111", "positions_angstrom": [[8.845, 7.083, 11.983], [3.878, 3.038, 11.911], [6.058, 2.932, 9.182], [8.991, 2.382, 6.524], [5.299, 9.043, 7.423], [9.316, 6.219, 5.438], [4.01, 1.995, 13.117], [8.4, 1.117, 11.76], [4.609, 7.704, 8.006], [2.363, 5.59, 11.43], [5.836, 4.254, 10.082], [1.834, 0.073, 10.676], [9.418, 9.768, 7.785], [1.107, 1.54, 12.796], [7.143, 5.208, 9.917], [3.442, 6.804, 11.575], [4.524, 5.063, 9.554], [3.86, 3.095, 8.311], [1.38, 1.75, 6.883], [6.755, 5.609, 5.43], [9.25, 3.853, 15.207], [4.717, 7.817, 9.599], [10.026, 8.776, 5.437], [5.055, 3.831, 6.171], [7.415, 5.571, 13.622], [7.967, 1.861, 10.409], [8.08, 2.36, 7.878], [4.784, 7.664, 11.21], [10.125, 6.862, 11.001], [10.355, 8.247, 10.095], [10.437, 7.407, 7.635], [8.729, 2.269, 12.838], [5.292, 5.45, 6.104], [2.692, 6.386, 6.455], [2.714, 1.011, 9.656], [8.342, 5.941, 9.063], [6.113, 6.834, 11.708], [9.69, 5.712, 9.922], [0.071, 2.704, 6.796], [8.96, 0.892, 5.819], [2.064, 4.862, 9.979], [0.448, 9.794, 14.623], [0.925, 6.292, 11.79], [0.736, 0.22, 11.888], [9.948, 10.167, 6.287], [8.339, 5.241, 7.623], [8.464, 3.611, 5.605], [7.178, 1.794, 9.05], [7.225, 0.1, 12.191], [0.577, 9.525, 12.99], [5.355, 3.682, 11.541], [4.161, 2.634, 6.789], [5.199, 0.071, 7.938], [8.218, 5.172, 6.004], [0.951, 0.298, 6.284], [2.693, 2.35, 6.117], [10.4, 7.28, 6.004], [2.547, 5.174, 7.548], [3.906, 0.121, 8.916], [9.76, 0.366, 11.263], [8.208, 7.57, 8.904], [5.4, 6.366, 7.471], [3.919, 6.022, 5.42], [6.625, 0.3, 8.645], [1.715, 1.569, 8.446], [3.27, 2.232, 10.6], [4.995, 1.237, 6.812], [9.597, 8.398, 8.635], [3.162, 4.442, 8.876], [3.12, 7.67, 7.349], [1.366, 6.71, 5.603], [7.404, 6.893, 12.689], [5.606, 6.234, 15.695], [1.904, 9.695, 24.575], [1.905, 6.197, 24.58], [8.151, 2.654, 20.77], [4.488, 4.53, 20.387], [1.902, 2.694, 24.576], [4.129, 7.965, 20.324], [0.181, 9.829, 21.0], [1.267, 2.575, 19.103], [1.161, 4.472, 18.379], [5.487, 2.618, 20.921], [0.176, 2.505, 17.211], [5.269, 7.884, 18.688], [4.309, 4.447, 22.566], [6.198, 3.512, 15.582], [9.558, 4.453, 22.565], [3.054, 7.946, 24.151], [5.454, 9.687, 20.604], [3.054, 2.97, 20.123], [9.562, 7.945, 22.566], [9.94, 0.643, 15.026], [3.051, 0.945, 24.148], [6.829, 0.948, 22.762], [1.358, 6.379, 19.054], [0.468, 9.695, 23.046], [5.719, 6.197, 23.05], [1.35, 9.746, 19.329], [9.047, 7.579, 20.471], [9.555, 0.952, 22.563], [1.584, 4.447, 22.761], [9.595, 9.699, 24.514], [9.593, 2.7, 24.516], [0.229, 6.027, 20.767], [9.596, 6.197, 24.522], [0.311, 2.953, 20.856], [0.08, 8.009, 19.187], [6.82, 9.284, 18.842], [6.923, 2.734, 19.089], [6.833, 4.448, 22.76], [7.389, 0.709, 19.357], [5.195, 1.615, 18.503], [7.675, 2.006, 17.187], [4.305, 0.946, 22.566], [7.156, 6.196, 24.579], [4.346, 9.698, 24.524], [5.635, 9.867, 17.144], [4.107, 1.082, 20.183], [8.3, 0.947, 24.148], [2.99, 9.757, 20.612], [4.346, 6.194, 24.519], [8.305, 7.946, 24.15], [1.588, 7.946, 22.76], [3.051, 4.444, 24.15], [7.152, 2.699, 24.577], [6.836, 7.945, 22.762], [5.715, 2.698, 23.05], [7.154, 9.696, 24.576], [8.93, 0.662, 20.631], [8.802, 4.014, 18.658], [5.716, 9.696, 23.051], [8.076, 9.298, 20.657], [8.087, 5.924, 20.779], [0.466, 2.697, 23.047], [6.506, 0.459, 14.658], [8.303, 4.447, 24.149], [1.58, 0.946, 22.759], [9.888, 4.448, 17.021], [0.468, 6.198, 23.05], [5.744, 4.328, 18.916], [5.77, 1.285, 16.498], [4.311, 7.952, 22.569], [4.342, 2.696, 24.518], [8.067, 5.573, 16.604], [9.482, 0.889, 17.138], [10.213, 1.012, 19.155], [9.683, 8.22, 17.171], [2.893, 4.312, 12.296], [2.549, 8.092, 18.756], [10.246, 8.479, 15.228], [6.874, 5.108, 15.381], [8.146, 7.71, 18.569], [4.286, 8.256, 16.78], [4.993, 9.119, 11.898], [1.934, 10.319, 15.033], [8.304, 9.766, 17.208], [5.341, 6.308, 21.027], [1.435, 3.12, 14.832], [3.979, 1.647, 15.945], [2.661, 1.607, 14.525], [10.195, 2.518, 14.11], [9.265, 4.349, 20.585], [3.061, 5.981, 20.031], [7.161, 8.209, 13.676], [0.435, 9.849, 17.416], [6.061, 9.675, 13.495], [0.114, 6.398, 17.222], [2.427, 0.934, 18.847], [4.68, 9.21, 14.425]]}, "structure_after_r2SCAN": {"cell_angstrom": [10.5, 10.5, 30.0], "elements": "O Si O Si O O O Si Si Si Si O O O O O O O Si O O O O O O O O Si Si O O O Si Si Si Si O O O O O Si O Si Si O O Si O O O Si Si Si O O Si O O O O O O O O O O Si Si O O Si O O O O Hf O Hf O Hf O O O O O O O Hf O O O O Hf O Hf Hf Hf Hf Hf O O O O O O O O Hf Hf O O O O O O O O Hf Hf O O Hf O Hf O O Hf O Hf O Hf O O Hf O Hf O Hf Hf O Hf O O O Sn O Sn O O O Mo O Sn O O O O O O Sn Sn Sn O O O Mo O O O", "tags": "11100011011101111000110011011101001011001111000111100000000100000100000112211211111112122112122122112222121111211122211212222222211211212212112211111111111111111111111111", "positions_angstrom": [[8.899, 6.975, 11.957], [3.898, 3.03, 11.895], [6.095, 2.899, 9.238], [8.991, 2.382, 6.524], [5.299, 9.043, 7.423], [9.316, 6.219, 5.438], [4.137, 2.025, 13.129], [8.434, 0.801, 11.728], [4.609, 7.704, 8.006], [2.37, 5.522, 11.451], [5.844, 4.253, 10.067], [1.892, -0.008, 10.514], [9.418, 9.768, 7.785], [1.131, 1.539, 12.508], [7.142, 5.223, 9.931], [3.482, 6.703, 11.618], [4.532, 5.061, 9.542], [3.86, 3.095, 8.311], [1.38, 1.75, 6.883], [6.755, 5.609, 5.43], [9.599, 3.571, 15.033], [4.762, 7.768, 9.629], [10.026, 8.776, 5.437], [5.055, 3.831, 6.171], [7.555, 5.461, 13.706], [7.941, 1.688, 10.483], [8.08, 2.36, 7.878], [4.802, 7.54, 11.216], [10.175, 6.814, 10.95], [10.383, 8.205, 10.083], [10.437, 7.407, 7.635], [8.71, 1.765, 12.99], [5.292, 5.45, 6.104], [2.692, 6.386, 6.455], [2.747, 1.03, 9.602], [8.342, 5.941, 9.063], [6.152, 6.784, 11.802], [9.705, 5.667, 9.896], [0.071, 2.704, 6.796], [8.96, 0.892, 5.819], [2.082, 4.793, 10.009], [1.046, 9.59, 14.396], [0.952, 6.258, 11.779], [0.832, 0.138, 11.705], [9.948, 10.167, 6.287], [8.339, 5.241, 7.623], [8.464, 3.611, 5.605], [7.211, 1.762, 9.069], [7.333, -0.356, 12.113], [0.917, 9.438, 12.779], [5.346, 3.726, 11.54], [4.161, 2.634, 6.789], [5.199, 0.071, 7.938], [8.218, 5.172, 6.004], [0.951, 0.298, 6.284], [2.693, 2.35, 6.117], [10.4, 7.28, 6.004], [2.547, 5.174, 7.548], [3.906, 0.121, 8.916], [9.808, 0.133, 11.178], [8.208, 7.57, 8.904], [5.4, 6.366, 7.471], [3.919, 6.022, 5.42], [6.625, 0.3, 8.645], [1.715, 1.569, 8.446], [3.3, 2.196, 10.618], [4.995, 1.237, 6.812], [9.597, 8.398, 8.635], [3.162, 4.442, 8.876], [3.12, 7.67, 7.349], [1.366, 6.71, 5.603], [7.507, 6.753, 12.701], [6.175, 6.197, 16.076], [3.076, 9.269, 24.323], [3.078, 5.771, 24.327], [9.242, 2.286, 20.524], [5.499, 4.112, 20.148], [3.075, 2.268, 24.324], [5.346, 7.491, 20.191], [1.301, 9.346, 20.697], [2.291, 2.189, 18.828], [2.24, 4.022, 17.974], [6.562, 2.233, 20.656], [0.952, 2.084, 17.053], [6.36, 7.55, 18.451], [5.482, 4.021, 22.314], [6.784, 3.373, 15.692], [10.731, 4.027, 22.313], [4.227, 7.52, 23.899], [6.579, 9.261, 20.489], [4.08, 2.578, 19.906], [10.735, 7.519, 22.314], [10.484, 0.332, 14.911], [4.224, 0.519, 23.896], [8.002, 0.522, 22.51], [2.476, 5.892, 18.578], [1.641, 9.269, 22.794], [6.892, 5.771, 22.798], [2.366, 9.379, 18.965], [10.303, 7.249, 20.237], [10.728, 0.526, 22.311], [2.756, 4.021, 22.509], [10.768, 9.273, 24.262], [10.766, 2.274, 24.264], [1.384, 5.548, 20.339], [10.769, 5.771, 24.269], [1.378, 2.527, 20.57], [1.323, 7.562, 18.828], [7.903, 8.923, 18.658], [7.94, 2.388, 18.89], [8.006, 4.022, 22.508], [8.493, 0.359, 19.071], [6.139, 1.246, 18.373], [8.44, 1.598, 16.898], [5.478, 0.52, 22.314], [8.329, 5.77, 24.327], [5.519, 9.272, 24.271], [6.459, 9.614, 16.982], [5.12, 0.71, 19.982], [9.473, 0.521, 23.895], [4.064, 9.164, 20.124], [5.519, 5.768, 24.267], [9.478, 7.52, 23.898], [2.761, 7.52, 22.508], [4.224, 4.019, 23.898], [8.325, 2.273, 24.325], [8.009, 7.519, 22.51], [6.888, 2.272, 22.797], [8.327, 9.27, 24.324], [10.028, 0.296, 20.426], [9.769, 3.665, 18.407], [6.889, 9.27, 22.798], [9.199, 8.937, 20.405], [9.297, 5.638, 20.63], [1.639, 2.271, 22.794], [6.37, 0.249, 14.429], [9.476, 4.021, 23.897], [2.753, 0.52, 22.507], [10.748, 4.036, 16.655], [1.641, 5.772, 22.798], [6.702, 3.925, 18.634], [6.384, 1.139, 16.338], [5.484, 7.526, 22.316], [5.515, 2.27, 24.266], [8.808, 5.363, 16.509], [10.241, 0.484, 16.985], [11.303, 0.52, 18.919], [10.628, 7.777, 16.874], [2.873, 4.248, 12.338], [3.686, 7.705, 17.752], [11.053, 8.155, 14.963], [7.401, 5.004, 15.532], [9.287, 7.354, 18.41], [5.314, 8.011, 16.728], [4.892, 9.015, 11.972], [2.525, 10.234, 14.69], [9.166, 9.299, 16.962], [6.464, 5.843, 20.743], [1.599, 2.994, 14.791], [4.471, 1.573, 16.056], [3.065, 1.666, 14.711], [10.376, 2.185, 13.909], [10.345, 3.993, 20.336], [4.195, 5.724, 19.595], [7.382, 8.057, 13.727], [1.299, 9.465, 17.103], [6.105, 9.349, 13.386], [1.017, 5.941, 16.882], [3.46, 0.557, 18.63], [4.989, 8.472, 14.604]]}, "run_times": ["melt and quench of 2 cells with the learned potential PET-MAD, 64 runs (170 atoms): 3,435 to 5,877 s each on 4 vCPUs (AMD EPYC, Intel Xeon).", "r²SCAN relaxation, 128 runs (170 atoms): 149 to 1,060 s each on 16 vCPUs (AMD EPYC, Intel Xeon).", "HSE06 single point, 3 runs (170 atoms): 478 to 799 s each on 16 vCPUs (AMD EPYC, Intel Xeon)."]}